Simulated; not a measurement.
{"series": "dissociative adsorption, as the crystal changes (reaction: SiH₄(g) → SiH₃* + H*; face: (001)-2×1; cover of the other sites: none; site: the two atoms of one dimer; strain: strained by −3.0% in its plane)", "what_changes": "the crystal", "about": "These values are gathered from the members' own records, and the series may have further members that aren't given here. A pair of members is compared in the methods that have both. The methods disagree on it if two put it in opposite orders, each by more than any stated margin, and it's otherwise too close to tell if one is within that margin. Signs are counted likewise. A percentage is null where the mean size is within the margin. Agreement between methods doesn't show that they're right.", "quantities": [{"quantity": "the barrier from the lowest earlier minimum on the surface to the saddle, in eV", "methods_and_checks": ["Plane-wave PAW DFT on slabs in the DFT code, with no zero-point terms. A learned potential proposed the structures, r²SCAN+rVV10 converged them, and any other method is a single point on those. This sort of step missed our check against measurements. Against 3 measured activation energies of hydrides' and HCl's sticking on Si(001) and Ge(001), with zero-point terms added and the lowest of our mechanisms for each, r²SCAN+rVV10 was off by 0.33 eV on average (98% of their mean size), and too low in each. On the same structures the error was 0.26 eV (77%) in HSE06-D3(BJ), 0.21 eV (62%) in rev-vdW-DF2, 0.19 eV (57%) in RPBE. An apparent activation energy of sticking is only a rough measure of the saddle's energy from the gas. RPBE has no dispersion term, so can put a state that dispersion binds, as it does a large adsorbed molecule, far too high. The methods' agreement is therefore also counted without it."], "members": [{"member": "Ge, at the two atoms of one dimer (bare Ge and bare Ge)", "r²SCAN+rVV10": 0.6, "HSE06-D3(BJ)": 0.69, "rev-vdW-DF2": 0.74, "RPBE": 0.75}, {"member": "Si, at the two atoms of one dimer (bare Si and bare Si)", "r²SCAN+rVV10": 0.3, "HSE06-D3(BJ)": 0.34, "rev-vdW-DF2": 0.38, "RPBE": 0.35}], "agreement": {"margin": 0.03, "all methods but RPBE": {"on_each_member's_sign": {"agree": 2, "disagree": 0}, "on_each_pair's_order": {"agree": 1, "disagree": 0}}, "all methods": {"on_each_member's_sign": {"agree": 2, "disagree": 0}, "on_each_pair's_order": {"agree": 1, "disagree": 0}}, "HSE06-D3(BJ) against r²SCAN+rVV10": {"on_each_member's_sign": {"agree": 2, "disagree": 0}, "on_each_pair's_order": {"agree": 1, "disagree": 0}, "mean_difference": 0.065, "mean_absolute_difference_as_percent_of_the_mean_size": 14.4, "mean_absolute_difference_in_changes_between_members_as_percent_of_their_mean_size": 16.7}, "rev-vdW-DF2 against r²SCAN+rVV10": {"on_each_member's_sign": {"agree": 2, "disagree": 0}, "on_each_pair's_order": {"agree": 1, "disagree": 0}, "mean_difference": 0.11, "mean_absolute_difference_as_percent_of_the_mean_size": 24.4, "mean_absolute_difference_in_changes_between_members_as_percent_of_their_mean_size": 20.0}, "RPBE against r²SCAN+rVV10": {"on_each_member's_sign": {"agree": 2, "disagree": 0}, "on_each_pair's_order": {"agree": 1, "disagree": 0}, "mean_difference": 0.1, "mean_absolute_difference_as_percent_of_the_mean_size": 22.2, "mean_absolute_difference_in_changes_between_members_as_percent_of_their_mean_size": 33.3}}}, {"quantity": "the largest rise on the whole way from the reactants to the products, any desorption included, in eV", "methods_and_checks": ["Plane-wave PAW DFT on slabs in the DFT code, with no zero-point terms. A learned potential proposed the structures, r²SCAN+rVV10 converged them, and any other method is a single point on those. This sort of step missed our check against measurements. Against 3 measured activation energies of hydrides' and HCl's sticking on Si(001) and Ge(001), with zero-point terms added and the lowest of our mechanisms for each, r²SCAN+rVV10 was off by 0.33 eV on average (98% of their mean size), and too low in each. On the same structures the error was 0.26 eV (77%) in HSE06-D3(BJ), 0.21 eV (62%) in rev-vdW-DF2, 0.19 eV (57%) in RPBE. An apparent activation energy of sticking is only a rough measure of the saddle's energy from the gas. RPBE has no dispersion term, so can put a state that dispersion binds, as it does a large adsorbed molecule, far too high. The methods' agreement is therefore also counted without it."], "members": [{"member": "Ge, at the two atoms of one dimer (bare Ge and bare Ge)", "r²SCAN+rVV10": 0.6, "HSE06-D3(BJ)": 0.69, "rev-vdW-DF2": 0.74, "RPBE": 0.85}, {"member": "Si, at the two atoms of one dimer (bare Si and bare Si)", "r²SCAN+rVV10": 0.3, "HSE06-D3(BJ)": 0.34, "rev-vdW-DF2": 0.38, "RPBE": 0.35}], "agreement": {"margin": 0.03, "all methods but RPBE": {"on_each_member's_sign": {"agree": 2, "disagree": 0}, "on_each_pair's_order": {"agree": 1, "disagree": 0}}, "all methods": {"on_each_member's_sign": {"agree": 2, "disagree": 0}, "on_each_pair's_order": {"agree": 1, "disagree": 0}}, "HSE06-D3(BJ) against r²SCAN+rVV10": {"on_each_member's_sign": {"agree": 2, "disagree": 0}, "on_each_pair's_order": {"agree": 1, "disagree": 0}, "mean_difference": 0.065, "mean_absolute_difference_as_percent_of_the_mean_size": 14.4, "mean_absolute_difference_in_changes_between_members_as_percent_of_their_mean_size": 16.7}, "rev-vdW-DF2 against r²SCAN+rVV10": {"on_each_member's_sign": {"agree": 2, "disagree": 0}, "on_each_pair's_order": {"agree": 1, "disagree": 0}, "mean_difference": 0.11, "mean_absolute_difference_as_percent_of_the_mean_size": 24.4, "mean_absolute_difference_in_changes_between_members_as_percent_of_their_mean_size": 20.0}, "RPBE against r²SCAN+rVV10": {"on_each_member's_sign": {"agree": 2, "disagree": 0}, "on_each_pair's_order": {"agree": 1, "disagree": 0}, "mean_difference": 0.15, "mean_absolute_difference_as_percent_of_the_mean_size": 33.3, "mean_absolute_difference_in_changes_between_members_as_percent_of_their_mean_size": 66.7}}}, {"quantity": "the saddle's energy from the gas, in eV", "methods_and_checks": ["Plane-wave PAW DFT on slabs in the DFT code, with no zero-point terms. A learned potential proposed the structures, r²SCAN+rVV10 converged them, and any other method is a single point on those. This sort of step missed our check against measurements. Against 3 measured activation energies of hydrides' and HCl's sticking on Si(001) and Ge(001), with zero-point terms added and the lowest of our mechanisms for each, r²SCAN+rVV10 was off by 0.33 eV on average (98% of their mean size), and too low in each. On the same structures the error was 0.26 eV (77%) in HSE06-D3(BJ), 0.21 eV (62%) in rev-vdW-DF2, 0.19 eV (57%) in RPBE. An apparent activation energy of sticking is only a rough measure of the saddle's energy from the gas. RPBE has no dispersion term, so can put a state that dispersion binds, as it does a large adsorbed molecule, far too high. The methods' agreement is therefore also counted without it."], "members": [{"member": "Ge, at the two atoms of one dimer (bare Ge and bare Ge)", "r²SCAN+rVV10": 0.27, "HSE06-D3(BJ)": 0.26, "rev-vdW-DF2": 0.48, "RPBE": 0.85}, {"member": "Si, at the two atoms of one dimer (bare Si and bare Si)", "r²SCAN+rVV10": -0.12, "HSE06-D3(BJ)": -0.19, "rev-vdW-DF2": 0.01, "RPBE": 0.37}], "agreement": {"margin": 0.03, "all methods but RPBE": {"on_each_member's_sign": {"agree": 1, "disagree": 0, "too_close_to_tell": 1}, "on_each_pair's_order": {"agree": 1, "disagree": 0}}, "all methods": {"on_each_member's_sign": {"agree": 1, "disagree": 1}, "on_each_pair's_order": {"agree": 1, "disagree": 0}}, "HSE06-D3(BJ) against r²SCAN+rVV10": {"on_each_member's_sign": {"agree": 2, "disagree": 0}, "on_each_pair's_order": {"agree": 1, "disagree": 0}, "mean_difference": -0.04, "mean_absolute_difference_as_percent_of_the_mean_size": 20.5, "mean_absolute_difference_in_changes_between_members_as_percent_of_their_mean_size": 15.4}, "rev-vdW-DF2 against r²SCAN+rVV10": {"on_each_member's_sign": {"agree": 1, "disagree": 0, "too_close_to_tell": 1}, "on_each_pair's_order": {"agree": 1, "disagree": 0}, "mean_difference": 0.17, "mean_absolute_difference_as_percent_of_the_mean_size": 87.2, "mean_absolute_difference_in_changes_between_members_as_percent_of_their_mean_size": 20.5}, "RPBE against r²SCAN+rVV10": {"on_each_member's_sign": {"agree": 1, "disagree": 1}, "on_each_pair's_order": {"agree": 1, "disagree": 0}, "mean_difference": 0.535, "mean_absolute_difference_as_percent_of_the_mean_size": 274.4, "mean_absolute_difference_in_changes_between_members_as_percent_of_their_mean_size": 23.1}}}, {"quantity": "the adsorption energy, in eV", "methods_and_checks": ["Plane-wave PAW DFT on slabs in the DFT code, with no zero-point terms. A learned potential proposed the structures, r²SCAN+rVV10 converged them, and any other method is a single point on those. This sort of step missed our check against measurements. Against 3 measured activation energies of hydrides' and HCl's sticking on Si(001) and Ge(001), with zero-point terms added and the lowest of our mechanisms for each, r²SCAN+rVV10 was off by 0.33 eV on average (98% of their mean size), and too low in each. On the same structures the error was 0.26 eV (77%) in HSE06-D3(BJ), 0.21 eV (62%) in rev-vdW-DF2, 0.19 eV (57%) in RPBE. An apparent activation energy of sticking is only a rough measure of the saddle's energy from the gas. RPBE has no dispersion term, so can put a state that dispersion binds, as it does a large adsorbed molecule, far too high. The methods' agreement is therefore also counted without it."], "members": [{"member": "Ge, at the two atoms of one dimer (bare Ge and bare Ge)", "r²SCAN+rVV10": -0.34, "HSE06-D3(BJ)": -0.42, "rev-vdW-DF2": -0.26, "RPBE": 0.1}, {"member": "Si, at the two atoms of one dimer (bare Si and bare Si)", "r²SCAN+rVV10": -0.42, "HSE06-D3(BJ)": -0.53, "rev-vdW-DF2": -0.37, "RPBE": 0.02}], "agreement": {"margin": 0.03, "all methods but RPBE": {"on_each_member's_sign": {"agree": 2, "disagree": 0}, "on_each_pair's_order": {"agree": 1, "disagree": 0}}, "all methods": {"on_each_member's_sign": {"agree": 0, "disagree": 1, "too_close_to_tell": 1}, "on_each_pair's_order": {"agree": 1, "disagree": 0}}, "HSE06-D3(BJ) against r²SCAN+rVV10": {"on_each_member's_sign": {"agree": 2, "disagree": 0}, "on_each_pair's_order": {"agree": 1, "disagree": 0}, "mean_difference": -0.095, "mean_absolute_difference_as_percent_of_the_mean_size": 25.0, "mean_absolute_difference_in_changes_between_members_as_percent_of_their_mean_size": 37.5}, "rev-vdW-DF2 against r²SCAN+rVV10": {"on_each_member's_sign": {"agree": 2, "disagree": 0}, "on_each_pair's_order": {"agree": 1, "disagree": 0}, "mean_difference": 0.065, "mean_absolute_difference_as_percent_of_the_mean_size": 17.1, "mean_absolute_difference_in_changes_between_members_as_percent_of_their_mean_size": 37.5}, "RPBE against r²SCAN+rVV10": {"on_each_member's_sign": {"agree": 0, "disagree": 1, "too_close_to_tell": 1}, "on_each_pair's_order": {"agree": 1, "disagree": 0}, "mean_difference": 0.44, "mean_absolute_difference_as_percent_of_the_mean_size": 115.8, "mean_absolute_difference_in_changes_between_members_as_percent_of_their_mean_size": 0.0}}}, {"quantity": "the reaction energy, in eV", "methods_and_checks": ["Plane-wave PAW DFT on slabs in the DFT code, with no zero-point terms. A learned potential proposed the structures, r²SCAN+rVV10 converged them, and any other method is a single point on those. This sort of step missed our check against measurements. Against 3 measured activation energies of hydrides' and HCl's sticking on Si(001) and Ge(001), with zero-point terms added and the lowest of our mechanisms for each, r²SCAN+rVV10 was off by 0.33 eV on average (98% of their mean size), and too low in each. On the same structures the error was 0.26 eV (77%) in HSE06-D3(BJ), 0.21 eV (62%) in rev-vdW-DF2, 0.19 eV (57%) in RPBE. An apparent activation energy of sticking is only a rough measure of the saddle's energy from the gas. RPBE has no dispersion term, so can put a state that dispersion binds, as it does a large adsorbed molecule, far too high. The methods' agreement is therefore also counted without it."], "members": [{"member": "Ge, at the two atoms of one dimer (bare Ge and bare Ge)", "r²SCAN+rVV10": -1.52, "HSE06-D3(BJ)": -1.59, "rev-vdW-DF2": -1.13, "RPBE": -0.77}, {"member": "Si, at the two atoms of one dimer (bare Si and bare Si)", "r²SCAN+rVV10": -2.21, "HSE06-D3(BJ)": -2.29, "rev-vdW-DF2": -1.98, "RPBE": -1.59}], "agreement": {"margin": 0.03, "all methods but RPBE": {"on_each_member's_sign": {"agree": 2, "disagree": 0}, "on_each_pair's_order": {"agree": 1, "disagree": 0}}, "all methods": {"on_each_member's_sign": {"agree": 2, "disagree": 0}, "on_each_pair's_order": {"agree": 1, "disagree": 0}}, "HSE06-D3(BJ) against r²SCAN+rVV10": {"on_each_member's_sign": {"agree": 2, "disagree": 0}, "on_each_pair's_order": {"agree": 1, "disagree": 0}, "mean_difference": -0.075, "mean_absolute_difference_as_percent_of_the_mean_size": 4.0, "mean_absolute_difference_in_changes_between_members_as_percent_of_their_mean_size": 1.4}, "rev-vdW-DF2 against r²SCAN+rVV10": {"on_each_member's_sign": {"agree": 2, "disagree": 0}, "on_each_pair's_order": {"agree": 1, "disagree": 0}, "mean_difference": 0.31, "mean_absolute_difference_as_percent_of_the_mean_size": 16.6, "mean_absolute_difference_in_changes_between_members_as_percent_of_their_mean_size": 23.2}, "RPBE against r²SCAN+rVV10": {"on_each_member's_sign": {"agree": 2, "disagree": 0}, "on_each_pair's_order": {"agree": 1, "disagree": 0}, "mean_difference": 0.685, "mean_absolute_difference_as_percent_of_the_mean_size": 36.7, "mean_absolute_difference_in_changes_between_members_as_percent_of_their_mean_size": 18.8}}}]}